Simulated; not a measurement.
{"formula": "LaLuO3", "space_group": "Pnma", "property": "shifts of the vibrations at Γ with pressure", "method": {"name": "harmonic modes at Γ, from force constants by perturbation theory in r²SCAN, in cells with 2% less and more volume, with the shape and atoms relaxed", "program": "The DFT code, with our own scripts for the modes and their slopes", "known_error": "In our tests on 14 insulators without moments, half of 62 measured slopes, all under 10 cm⁻¹ per GPa, were met within 0.4, and nine in ten within 1.1."}, "notes": ["A Grüneisen parameter is −d ln ν/d ln V, and a slope is that times the frequency over the bulk modulus, both at zero pressure and 0 K.", "In our tests, two codes' Grüneisen parameters differed by up to 0.15 for lines above 170 cm⁻¹, and mostly by up to 0.4 for those from 90 to 150, and none under 90 was compared. For a line near 90 cm⁻¹ that pressure softens fast, they were −5.9 and −4.4.", "Polar modes are taken at their transverse frequencies.", "The remaining notes are on the crystal's structure and ground state.", "The gap in r²SCAN is typically 20 to 30% too narrow, by our tests."], "structure": {"cell": {"a": 6.009, "b": 8.373, "c": 5.818}, "sites": [["La", "4c", 0.0491, 0.25, 0.4856], ["Lu", "4a", 0, 0, 0], ["O", "4c", 0.4498, 0.25, 0.62], ["O", "8d", 0.1963, 0.5637, 0.6947]], "relaxed_in": "r²SCAN", "starting_structure": "a calculated one from the Materials Project"}, "values": {"highest_mode_slope_cm-1_per_GPa": 5.7, "highest_mode_gruneisen_parameter": 1.39, "least_gruneisen_parameter_of_modes_from_50_cm-1": 0.39, "modes": [{"frequency_cm-1": 76, "symmetry": "Au", "allowed_in": "neither Raman nor infrared", "gruneisen_parameter": 0.4, "slope_cm-1_per_GPa": 0.2, "kinetic_energy_and_motion": "Lu 45%, La 32%, O 23%"}, {"frequency_cm-1": 76, "symmetry": "B3u", "allowed_in": "infrared", "gruneisen_parameter": 1.8, "slope_cm-1_per_GPa": 0.9, "kinetic_energy_and_motion": "La 51%, Lu 42%"}, {"frequency_cm-1": 82, "symmetry": "B2u", "allowed_in": "infrared", "gruneisen_parameter": 3.2, "slope_cm-1_per_GPa": 1.7, "kinetic_energy_and_motion": "Lu 44%, O 43%"}, {"frequency_cm-1": 85, "symmetry": "B1u", "allowed_in": "infrared", "gruneisen_parameter": 2.0, "slope_cm-1_per_GPa": 1.1, "kinetic_energy_and_motion": "La 55%, Lu 41%"}, {"frequency_cm-1": 101, "symmetry": "B3g", "allowed_in": "Raman", "gruneisen_parameter": 3.6, "slope_cm-1_per_GPa": 2.4, "kinetic_energy_and_motion": "La 85%, O 15%"}, {"frequency_cm-1": 103, "symmetry": "Ag", "allowed_in": "Raman", "gruneisen_parameter": 2.2, "slope_cm-1_per_GPa": 1.5, "kinetic_energy_and_motion": "La 91%"}, {"frequency_cm-1": 106, "symmetry": "Au", "allowed_in": "neither Raman nor infrared", "gruneisen_parameter": 1.3, "slope_cm-1_per_GPa": 0.9, "kinetic_energy_and_motion": "Lu 62%, La 35%"}, {"frequency_cm-1": 111, "symmetry": "B2u", "allowed_in": "infrared", "gruneisen_parameter": 1.0, "slope_cm-1_per_GPa": 0.7, "kinetic_energy_and_motion": "Lu 61%, La 28%"}, {"frequency_cm-1": 112, "symmetry": "B2g", "allowed_in": "Raman", "gruneisen_parameter": 1.3, "slope_cm-1_per_GPa": 1.0, "kinetic_energy_and_motion": "La 98%"}, {"frequency_cm-1": 112, "symmetry": "Ag", "allowed_in": "Raman", "gruneisen_parameter": 1.9, "slope_cm-1_per_GPa": 1.4, "kinetic_energy_and_motion": "La 67%, O 33%"}, {"frequency_cm-1": 117, "symmetry": "B1g", "allowed_in": "Raman", "gruneisen_parameter": 1.8, "slope_cm-1_per_GPa": 1.4, "kinetic_energy_and_motion": "La 56%, O 44%"}, {"frequency_cm-1": 118, "symmetry": "Au", "allowed_in": "neither Raman nor infrared", "gruneisen_parameter": 0.8, "slope_cm-1_per_GPa": 0.6, "kinetic_energy_and_motion": "Lu 65%, La 30%"}, {"frequency_cm-1": 125, "symmetry": "B1u", "allowed_in": "infrared", "gruneisen_parameter": 1.9, "slope_cm-1_per_GPa": 1.6, "kinetic_energy_and_motion": "La 43%, Lu 31%, O 25%"}, {"frequency_cm-1": 136, "symmetry": "B3u", "allowed_in": "infrared", "gruneisen_parameter": 2.2, "slope_cm-1_per_GPa": 2.0, "kinetic_energy_and_motion": "La 52%, Lu 37%"}, {"frequency_cm-1": 144, "symmetry": "B3u", "allowed_in": "infrared", "gruneisen_parameter": 1.9, "slope_cm-1_per_GPa": 1.8, "kinetic_energy_and_motion": "Lu 80%"}, {"frequency_cm-1": 146, "symmetry": "B2g", "allowed_in": "Raman", "gruneisen_parameter": 1.9, "slope_cm-1_per_GPa": 1.8, "kinetic_energy_and_motion": "La 97%"}, {"frequency_cm-1": 156, "symmetry": "B1u", "allowed_in": "infrared", "gruneisen_parameter": 2.0, "slope_cm-1_per_GPa": 2.0, "kinetic_energy_and_motion": "Lu 89%"}, {"frequency_cm-1": 161, "symmetry": "Au", "allowed_in": "neither Raman nor infrared", "gruneisen_parameter": 0.9, "slope_cm-1_per_GPa": 0.9, "kinetic_energy_and_motion": "Lu 53%, O 47%"}, {"frequency_cm-1": 165, "symmetry": "B2u", "allowed_in": "infrared", "gruneisen_parameter": 1.3, "slope_cm-1_per_GPa": 1.4, "kinetic_energy_and_motion": "Lu 79%, O 21%"}, {"frequency_cm-1": 172, "symmetry": "B1g", "allowed_in": "Raman", "gruneisen_parameter": 0.94, "slope_cm-1_per_GPa": 1.1, "kinetic_energy_and_motion": "O 67%, La 33%"}, {"frequency_cm-1": 178, "symmetry": "Au", "allowed_in": "neither Raman nor infrared", "gruneisen_parameter": 0.51, "slope_cm-1_per_GPa": 0.6, "kinetic_energy_and_motion": "Lu 67%, O 30%"}, {"frequency_cm-1": 195, "symmetry": "B2u", "allowed_in": "infrared", "gruneisen_parameter": 0.67, "slope_cm-1_per_GPa": 0.8, "kinetic_energy_and_motion": "Lu 60%, O 24%, La 16%"}, {"frequency_cm-1": 198, "symmetry": "B1u", "allowed_in": "infrared", "gruneisen_parameter": 0.55, "slope_cm-1_per_GPa": 0.7, "kinetic_energy_and_motion": "O 50%, Lu 36%"}, {"frequency_cm-1": 207, "symmetry": "Ag", "allowed_in": "Raman", "gruneisen_parameter": 1.13, "slope_cm-1_per_GPa": 1.5, "kinetic_energy_and_motion": "O 59%, La 41%"}, {"frequency_cm-1": 208, "symmetry": "B3u", "allowed_in": "infrared", "gruneisen_parameter": 1.22, "slope_cm-1_per_GPa": 1.6, "kinetic_energy_and_motion": "Lu 43%, O 37%, La 19%"}, {"frequency_cm-1": 217, "symmetry": "B1u", "allowed_in": "infrared", "gruneisen_parameter": 1.48, "slope_cm-1_per_GPa": 2.1, "kinetic_energy_and_motion": "Lu 41%, La 36%, O 23%"}, {"frequency_cm-1": 223, "symmetry": "B3u", "allowed_in": "infrared", "gruneisen_parameter": 1.3, "slope_cm-1_per_GPa": 1.9, "kinetic_energy_and_motion": "O 73%, Lu 17%"}, {"frequency_cm-1": 241, "symmetry": "B2g", "allowed_in": "Raman", "gruneisen_parameter": 0.69, "slope_cm-1_per_GPa": 1.1, "kinetic_energy_and_motion": "O 98%"}, {"frequency_cm-1": 244, "symmetry": "B3u", "allowed_in": "infrared", "gruneisen_parameter": 0.93, "slope_cm-1_per_GPa": 1.5, "kinetic_energy_and_motion": "O 57%, La 23%, Lu 21%"}, {"frequency_cm-1": 260, "symmetry": "B3g", "allowed_in": "Raman", "gruneisen_parameter": 0.44, "slope_cm-1_per_GPa": 0.7, "kinetic_energy_and_motion": "O 85%, La 15%"}, {"frequency_cm-1": 264, "symmetry": "Ag", "allowed_in": "Raman", "gruneisen_parameter": 1.17, "slope_cm-1_per_GPa": 2.0, "kinetic_energy_and_motion": "O 100%"}, {"frequency_cm-1": 291, "symmetry": "B1u", "allowed_in": "infrared", "gruneisen_parameter": 0.39, "slope_cm-1_per_GPa": 0.7, "kinetic_energy_and_motion": "O 90%"}, {"frequency_cm-1": 296, "symmetry": "Au", "allowed_in": "neither Raman nor infrared", "gruneisen_parameter": 1.86, "slope_cm-1_per_GPa": 3.6, "kinetic_energy_and_motion": "O 95%"}, {"frequency_cm-1": 299, "symmetry": "B2u", "allowed_in": "infrared", "gruneisen_parameter": 2.24, "slope_cm-1_per_GPa": 4.3, "kinetic_energy_and_motion": "O 92%"}, {"frequency_cm-1": 318, "symmetry": "B2g", "allowed_in": "Raman", "gruneisen_parameter": 1.2, "slope_cm-1_per_GPa": 2.5, "kinetic_energy_and_motion": "O 99%"}, {"frequency_cm-1": 320, "symmetry": "B1u", "allowed_in": "infrared", "gruneisen_parameter": 1.44, "slope_cm-1_per_GPa": 3.0, "kinetic_energy_and_motion": "O 94%"}, {"frequency_cm-1": 339, "symmetry": "B3u", "allowed_in": "infrared", "gruneisen_parameter": 1.32, "slope_cm-1_per_GPa": 2.9, "kinetic_energy_and_motion": "O 95%"}, {"frequency_cm-1": 351, "symmetry": "B1g", "allowed_in": "Raman", "gruneisen_parameter": 1.84, "slope_cm-1_per_GPa": 4.2, "kinetic_energy_and_motion": "O 92%"}, {"frequency_cm-1": 370, "symmetry": "Ag", "allowed_in": "Raman", "gruneisen_parameter": 1.39, "slope_cm-1_per_GPa": 3.3, "kinetic_energy_and_motion": "O 99%"}, {"frequency_cm-1": 387, "symmetry": "B2g", "allowed_in": "Raman", "gruneisen_parameter": 1.06, "slope_cm-1_per_GPa": 2.6, "kinetic_energy_and_motion": "O 99%"}, {"frequency_cm-1": 390, "symmetry": "B3g", "allowed_in": "Raman", "gruneisen_parameter": 1.22, "slope_cm-1_per_GPa": 3.1, "kinetic_energy_and_motion": "O 100%"}, {"frequency_cm-1": 403, "symmetry": "Ag", "allowed_in": "Raman", "gruneisen_parameter": 0.98, "slope_cm-1_per_GPa": 2.6, "kinetic_energy_and_motion": "O 100%"}, {"frequency_cm-1": 412, "symmetry": "Au", "allowed_in": "neither Raman nor infrared", "gruneisen_parameter": 2.86, "slope_cm-1_per_GPa": 7.6, "kinetic_energy_and_motion": "O 98%; stretches Lu–O"}, {"frequency_cm-1": 436, "symmetry": "B2u", "allowed_in": "infrared", "gruneisen_parameter": 2.12, "slope_cm-1_per_GPa": 6.0, "kinetic_energy_and_motion": "O 99%; stretches Lu–O"}, {"frequency_cm-1": 441, "symmetry": "B2u", "allowed_in": "infrared", "gruneisen_parameter": 2.19, "slope_cm-1_per_GPa": 6.3, "kinetic_energy_and_motion": "O 98%; stretches Lu–O"}, {"frequency_cm-1": 441, "symmetry": "B1u", "allowed_in": "infrared", "gruneisen_parameter": 1.22, "slope_cm-1_per_GPa": 3.5, "kinetic_energy_and_motion": "O 99%; stretches Lu–O"}, {"frequency_cm-1": 449, "symmetry": "B3u", "allowed_in": "infrared", "gruneisen_parameter": 1.83, "slope_cm-1_per_GPa": 5.3, "kinetic_energy_and_motion": "O 98%; stretches Lu–O"}, {"frequency_cm-1": 460, "symmetry": "Au", "allowed_in": "neither Raman nor infrared", "gruneisen_parameter": 1.77, "slope_cm-1_per_GPa": 5.3, "kinetic_energy_and_motion": "O 98%; stretches Lu–O"}, {"frequency_cm-1": 470, "symmetry": "B3u", "allowed_in": "infrared", "gruneisen_parameter": 0.88, "slope_cm-1_per_GPa": 2.7, "kinetic_energy_and_motion": "O 94%"}, {"frequency_cm-1": 476, "symmetry": "B3g", "allowed_in": "Raman", "gruneisen_parameter": 2.44, "slope_cm-1_per_GPa": 7.5, "kinetic_energy_and_motion": "O 100%; stretches Lu–O"}, {"frequency_cm-1": 488, "symmetry": "B1u", "allowed_in": "infrared", "gruneisen_parameter": 1.38, "slope_cm-1_per_GPa": 4.4, "kinetic_energy_and_motion": "O 98%; stretches Lu–O"}, {"frequency_cm-1": 491, "symmetry": "B2g", "allowed_in": "Raman", "gruneisen_parameter": 0.94, "slope_cm-1_per_GPa": 3.0, "kinetic_energy_and_motion": "O 100%"}, {"frequency_cm-1": 496, "symmetry": "B1g", "allowed_in": "Raman", "gruneisen_parameter": 1.88, "slope_cm-1_per_GPa": 6.0, "kinetic_energy_and_motion": "O 100%; stretches Lu–O"}, {"frequency_cm-1": 500, "symmetry": "Ag", "allowed_in": "Raman", "gruneisen_parameter": 1.82, "slope_cm-1_per_GPa": 5.9, "kinetic_energy_and_motion": "O 100%; stretches Lu–O"}, {"frequency_cm-1": 581, "symmetry": "B1g", "allowed_in": "Raman", "gruneisen_parameter": 1.73, "slope_cm-1_per_GPa": 6.5, "kinetic_energy_and_motion": "O 97%; stretches Lu–O"}, {"frequency_cm-1": 628, "symmetry": "B2g", "allowed_in": "Raman", "gruneisen_parameter": 1.24, "slope_cm-1_per_GPa": 5.1, "kinetic_energy_and_motion": "O 100%; stretches Lu–O"}, {"frequency_cm-1": 633, "symmetry": "B3g", "allowed_in": "Raman", "gruneisen_parameter": 1.39, "slope_cm-1_per_GPa": 5.7, "kinetic_energy_and_motion": "O 100%; stretches Lu–O"}], "bulk_modulus_GPa": 154, "percent_change_of_axes_for_1_percent_of_volume": {"a": 0.29, "b": 0.43, "c": 0.29}}, "ground_state": {"method": "r²SCAN", "program": "dft", "energy_above_hull_meV_per_atom": 0, "magnetic_order": "none"}, "notes_on_the_results": {"notes": ["A separate calculation of its harmonic spectrum, by frozen waves, found no imaginary mode at its own wavevectors."]}, "run_times": {"this_property": ["r²SCAN relaxation in a fixed cell, 6 runs (20 atoms, 144 k-points): from 11 s (1 step) to 28 s (4 steps) on 16 vCPUs (AMD EPYC), summing to 2.1 min.", "r²SCAN DFPT Γ-point phonons with their ground state, 3 runs (20 atoms, 36 k-points): 44 to 52 s each on 16 vCPUs (AMD EPYC), summing to 2.4 min.", "Together these used 71 vCPU-minutes."]}}